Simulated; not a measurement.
{"formula": "SrSc4Si5O17", "space_group": "P2_1/m", "property": "lattice thermal conductivity", "of": {"temperature_K": 300}, "method": {"name": "the phonons' Boltzmann equation with three-phonon, four-phonon and isotope scattering, and wave-like tunnelling between branches, on forces from r²SCAN", "program": "The DFT code, phono3py 4.13 and FourPhonon 1.3, with our own scripts for the force constants", "known_error": "Our test against measurement left out runs that failed such a check."}, "notes": ["The crystal is taken as perfectly ordered, and any mixing of its elements on one kind of site, as in a solid solution, would usually lower the conductivity, and greatly if their masses differ widely.", "An element's sites are numbered in the order in which the structure lists them.", "Wavevectors q are in the reciprocal axes of the conventional cell.", "The remaining notes are on the crystal's structure and ground state.", "The gap in r²SCAN is typically 20 to 30% too narrow, by our tests."], "caution": "Some of these results are doubtful; see the notes after them.", "values": {"conductivity_W_per_m_K": null}, "structure": {"cell": {"a": 5.278, "b": 19.255, "c": 6.565, "beta": 106.56}, "sites": [["Sr", "2e", 0.2322, 0.25, 0.2745], ["Sc", "4f", 0.3042, 0.0381, 0.6124], ["Sc", "4f", 0.3581, 0.6601, 0.0384], ["Si", "2e", 0.0633, 0.25, 0.757], ["Si", "4f", 0.198, 0.0635, 0.0907], ["Si", "4f", 0.234, 0.6328, 0.5154], ["O", "2a", 0, 0, 0], ["O", "2e", 0.3638, 0.25, 0.9084], ["O", "2e", 0.8509, 0.25, 0.8932], ["O", "4f", 0.0239, 0.1833, 0.5979], ["O", "4f", 0.0287, 0.1323, 0.1028], ["O", "4f", 0.092, 0.5595, 0.5352], ["O", "4f", 0.3738, 0.0756, 0.9242], ["O", "4f", 0.3861, 0.0357, 0.3189], ["O", "4f", 0.3896, 0.6707, 0.7339], ["O", "4f", 0.4186, 0.6271, 0.3548]], "relaxed_in": "r²SCAN", "starting_structure": "a calculated one from the Materials Project"}, "ground_state": {"method": "r²SCAN", "program": "dft", "energy_above_hull_meV_per_atom": 0, "magnetic_order": "none"}, "notes_on_the_results": {"notes": ["The conductivity isn't settled, since the mesh of phonons is too coarse for it.", "The solution itself came to 3.95 W/(m K), as a mean over directions. That and the figures below may be far off, and count as no values. The force constants were fitted to the forces in 70 randomly displaced supercells, with Born charges found by perturbation theory with r²SCAN.", "By direction, the solution came to 4.02 W/(m K) along a, 3.77 along b and 3.87 along c, and its principal values are 3.71, 3.77 and 4.37. The lowest lies 30° from c. These values by direction aren't settled, since the mesh of phonons is too coarse for them.", "The heat capacity is 2.34 MJ/(m³ K). In displacements as large as classical thermal motion's, the cubic forces are 13% of the harmonic ones. The strongest bonds set that figure, which says little of a loosely held atom. Over all the modes, most of which carry little heat, the phonons' widths are on average 1.8% of their frequencies. Four-phonon collisions make 10% of the scattering of those that carry the heat.", "Half of the heat is carried by phonons below 62 cm⁻¹, and nine tenths below 244, in a spectrum that reaches 1205 and whose widest gap runs from 728 to 846. Half is carried by free paths of over 35 nm, in modes that hold 0.54% of the heat capacity. Half is carried by phonons that are faster than 3.3 km/s, and half by those that live longer than 10 ps. These medians follow whichever modes still carry the heat, so more scattering can raise them.", "By frequency, in steps of 50 cm⁻¹ from zero, the shares of the heat are 27, 45, 8, 6, 4, 3, 2 and 1%, with 4% above 400. By branch, counted from the lowest at each wavevector, the first 6 carry 27, 21, 8, 10, 4 and 1%, and the other 156 together 30%.", "These are the 8 modes with the largest shares of the heat on this mesh of 75 wavevectors, each with its number of equivalent wavevectors, its frequency, speed and lifetime, and their joint share: branch 1 at q = (0, 1/3, 1/5), ×4, 46 cm⁻¹, 3.6 km/s, 23 ps, 5.3%; branch 4 at q = (0, 1/3, 0), ×2, 43 cm⁻¹, 7.1 km/s, 20 ps, 4.7%; branch 1 at q = (1/5, 0, 0), ×2, 54 cm⁻¹, 3.6 km/s, 26 ps, 4.6%; branch 1 at q = (1/5, 1/3, 0), ×4, 56 cm⁻¹, 3.5 km/s, 18 ps, 4.5%; branch 2 at q = (0, 0, 1/5), ×2, 47 cm⁻¹, 4.2 km/s, 23 ps, 4.4%; branch 1 at q = (0, 0, 1/5), ×2, 43 cm⁻¹, 4.0 km/s, 26 ps, 4.4%; branch 2 at q = (0, 1/3, 0), ×2, 28 cm⁻¹, 4.9 km/s, 39 ps, 4.3%; branch 2 at q = (0, 1/3, 1/5), ×4, 57 cm⁻¹, 4.3 km/s, 13 ps, 4.2%. The modes nearest Γ also stand for the longer waves that the mesh misses, so their shares, and those of the lowest frequencies, depend on the mesh.", "It would be 13% higher without four-phonon scattering, the same with one isotope of each element, and the same by relaxation times, which treat every collision as resisting the flow. Tunnelling between modes gives 17% of it, or 0.68 W/(m K), which is left out of the shares of the heat above. Our own correction for the longest sound waves, which phono3py's mesh samples poorly, gives 13% of the conductivity. In grains of 100 nm, whose walls scatter every phonon, it is 2.94 W/(m K), or 74% as much. That includes 0.69 W/(m K) of tunnelling, which was calculated again with the walls' scattering added to the modes' widths. Of the heat in those grains, tunnelling aside, half is carried below 82 cm⁻¹ and nine tenths below 303, and the lowest three branches carry 44%. Tunnelling isn't calculated again for the mean values without four-phonon scattering and with one isotope of each element, but is held at 0.68 W/(m K).", "By the fitted force constants, the lowest optical mode at Γ is 47 cm⁻¹, with 46% of its kinetic energy on O, 28% on Sc (19% on Sc1) and 20% on Si (12% on Si2); and the lowest mode of the waves that double the cell, at q = (0, 1/2, 0), is 29 cm⁻¹, moving the atoms mostly along c, with 41% of its kinetic energy on O, 27% on Sc (14% on Sc1 and 13% on Sc2), 20% on Si and 12% on Sr. Under 40 cm⁻¹ the fit can be off by tens of cm⁻¹, and can hide a weak instability. A mode can be low because its atoms are heavy, so these shares needn't show which atom is held most loosely.", "A separate calculation of its harmonic spectrum, by frozen waves, found no imaginary mode at its own wavevectors."]}, "run_times": {"this_property": ["Drawing of randomly displaced supercells: 8 s on 4 vCPUs (AMD EPYC).", "r²SCAN single point, 74 runs: from 10 s (162 atoms, 2 k-points) to 67 s (270 atoms, 3 k-points) on 16 vCPUs (AMD EPYC), summing to 41 min.", "r²SCAN DFPT permittivity and Born charges with their ground state (54 atoms, 20 k-points, further k-points of its own for the field's response): 38 s on 16 vCPUs (AMD EPYC).", "phono3py and FourPhonon, phonon Boltzmann transport with three-phonon scattering and randomly sampled four-phonon processes, after a fit of force constants to given forces (54 atoms, 75 three-phonon q-points): 30 min on 16 vCPUs (AMD EPYC).", "Together these used 19 vCPU-hours."]}}